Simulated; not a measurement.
{"formula": "EuMoO4F", "space_group": "P2_1/c", "property": "Bader charges", "method": {"name": "r²SCAN, with Bader's analysis of the density", "program": "our DFT code", "known_error": "In our tests on over 100 crystals, our DFT code's and VASP's mean charges of an element differed by 0.01 e in the median, and by about 0.3 e at most, in perchlorates, where our DFT code's match a calculation with all the electrons."}, "notes": ["Sites are numbered by element in the order of the structure's list, and are given only where an element's atoms differ by 0.05 e or more.", "A Bader charge is not an oxidation state: in a salt it's usually smaller, and in an alloy it also counts how the atoms share the space.", "Our own script averages the atoms' charges, and gives any maximum of the density on a bond between two like atoms of a non-metal or metalloid to those atoms.", "The remaining notes are on the crystal's structure and ground state.", "r²SCAN puts Eu's filled 4f levels too high, which narrows the gap of a compound of divalent Eu or closes it, and its volume can be 5% too small. It also binds trivalent Eu too weakly, by about 0.6 eV for each Eu atom beyond its usual error, in our test against measurement.", "Beside the open 4f shell of trivalent Ce, Eu or Yb, the gap in r²SCAN usually opens at the 4f levels, and was 4 to 8 times too narrow in our tests on five oxides.", "r²SCAN can choose the wrong magnetic order, or give one to a crystal that really has none."], "caution": "The crystal's structure or ground state is in some doubt; see the notes after the results.", "values": {"mean_charges_e": {"Eu": 2.26, "Mo": 2.77, "O": -1.06, "F": -0.78}, "charges_of_unlike_sites_e": {"O1": -1.14, "O2": -0.97, "O3": -1.02, "O4": -1.12}, "mean_basin_volumes_Å3": {"Eu": 14.5, "Mo": 10.3, "O": 15.6, "F": 14.4}}, "structure": {"cell": {"a": 5.287, "b": 12.452, "c": 6.737, "beta": 112.89}, "sites": [["Eu", "4e", 0.1373, 0.0541, 0.2982], ["Mo", "4e", 0.424, 0.1423, 0.8699], ["O", "4e", 0.2039, 0.0636, 0.9638], ["O", "4e", 0.2673, 0.6558, 0.411], ["O", "4e", 0.3047, 0.2275, 0.2896], ["O", "4e", 0.4969, 0.071, 0.6648], ["F", "4e", 0.0387, 0.5985, 0.9554]], "relaxed_in": "r²SCAN", "starting_structure": "a calculated one from the Materials Project"}, "ground_state": {"method": "r²SCAN", "program": "our DFT code", "energy_above_hull_meV_per_atom": 0, "magnetic_order": "ferromagnetic", "kind_of_order_is_decided_in_this_method": false}, "notes_on_the_results": {"notes": ["The remaining notes are on the crystal's structure and ground state.", "Its Eu has a moment of about 6 μB, which marks it as trivalent, or nearly so. The real trivalent ion has no moment in its ground state, since its orbital moment, which is left out here, cancels its spin. r²SCAN also puts its one empty majority-spin 4f level at or just above the Fermi level, which closes any real gap or makes it far too narrow.", "The magnetic order is undecided, since the lowest states are too close to rank with confidence.", "The gap depends on the order: in r²SCAN and on the same k-points, another state, with opposed spins and no net moment, has a gap that is 0.09 eV wider."]}, "run_times": {"this_property": ["Our DFT code, r²SCAN single point with Bader charges (28 atoms, 96 k-points, spin-polarised): 3.2 min on 16 vCPUs (AMD EPYC)."]}}